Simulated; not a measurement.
{"formula": "Ba3Ca2Ge2N6", "space_group": "C2/c", "property": "electronic permittivity and Born charges", "method": {"name": "HSE06 perturbation theory, with the ions held, on the structure from r²SCAN", "program": "dft", "known_error": "In our tests of HSE06 on 19 crystals without moments, the electronic permittivity was typically 2% from the measured one, and at worst 35% too low."}, "notes": ["The indices and the reflectance, at normal incidence, hold well below the gap and above the vibrations, and the polarisability is by Clausius and Mossotti's relation. A single permittivity is a mean over directions, and the single index and the reflectance follow from the mean electronic permittivity. The principal indices are listed lowest first, and the birefringence is their spread.", "Tensors have x along a and y in the plane of a and b, and a Born tensor is that of the atom at its site's listed position, with a row for each direction of the field. An element's sites are numbered in the structure's order.", "The structure's stability wasn't tested in HSE06.", "The remaining notes are on the crystal's structure and ground state.", "The gap in r²SCAN is typically 20 to 30% too narrow, by our tests."], "caution": "Some of these results are doubtful; see the notes after them.", "structure": {"cell": {"a": 10.241, "b": 6.894, "c": 13.647, "beta": 101.2}, "sites": [["Ba", "4e", 0, 0.1021, 0.25], ["Ba", "8f", 0.0571, 0.2373, 0.992], ["Ca", "8f", 0.152, 0.4325, 0.7187], ["Ge", "8f", 0.2194, 0.3584, 0.4181], ["N", "8f", 0.0547, 0.4653, 0.3682], ["N", "8f", 0.164, 0.0957, 0.6673], ["N", "8f", 0.2088, 0.081, 0.4432]], "relaxed_in": "r²SCAN", "starting_structure": "a guess, made by putting other elements into another crystal's structure, and relaxing or resizing it with learned potentials"}, "values": {"electronic_permittivity": 5.13, "refractive_index": 2.26, "principal_refractive_indices": [2.248, 2.26, 2.285], "birefringence": 0.038, "reflectance_below_the_gap": 0.15, "electronic_polarisability_Å3_per_formula_unit": 32.7, "electronic_permittivity_tensor": [[5.18, 0, -0.08], [0, 5.11, 0], [-0.08, 0, 5.1]], "born_charges_e": [{"site": "Ba1", "mean": 2.68, "tensor": [[2.67, 0, -0.14], [0, 2.41, 0], [-0.13, 0, 2.96]]}, {"site": "Ba2", "mean": 2.63, "tensor": [[2.59, -0.03, -0.18], [-0.14, 3.16, -0.2], [-0.09, -0.13, 2.14]]}, {"site": "Ca", "mean": 2.22, "tensor": [[2.26, -0.34, 0.12], [-0.37, 1.86, 0.45], [0, 0.52, 2.55]]}, {"site": "Ge", "mean": 2.57, "tensor": [[2.75, -0.19, -0.04], [-0.15, 2.13, -0.74], [-0.1, -0.74, 2.84]]}, {"site": "N1", "mean": -2.96, "tensor": [[-3.2, 0.65, -0.29], [0.49, -2.78, 0.07], [-0.28, 0.11, -2.88]]}, {"site": "N2", "mean": -2.95, "tensor": [[-3.3, -0.34, 0.52], [-0.35, -2.53, 0.4], [0.62, 0.52, -3.01]]}, {"site": "N3", "mean": -2.86, "tensor": [[-2.44, -0.24, -0.06], [-0.25, -3.05, 0.18], [-0.1, 0.27, -3.1]]}]}, "ground_state": {"method": "r²SCAN", "program": "dft", "energy_above_hull_meV_per_atom": 0, "magnetic_order": "none"}, "notes_on_the_results": {"notes": ["Those differ slightly, which adds to the error of any difference between the runs, and can by itself fail a check.", "The field's k-mesh was a little too coarse. So HSE06's response is corrected by two thirds of the change that r²SCAN shows from that mesh to a converged one, since HSE06's electronic permittivity changed by about that share in our tests. Uncorrected, the mean electronic permittivity is 5.02."]}, "run_times": {"this_property": ["HSE06 single point (26 atoms, 9 k-points): 13 s on 16 vCPUs (Intel Xeon).", "HSE06 DFPT permittivity and Born charges with their ground state (26 atoms, 9 k-points): 14 min on 32 vCPUs (Intel Xeon).", "r²SCAN DFPT permittivity and Born charges with their ground state (26 atoms, 9 k-points): 3.6 min on 16 vCPUs (Intel Xeon).", "r²SCAN DFPT permittivity and Born charges with their ground state (26 atoms, 32 k-points, further k-points of its own for the field's response): 63 s on 16 vCPUs (Intel Xeon).", "Together these used 8.9 vCPU-hours."]}}